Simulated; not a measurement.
{"formula": "La2Sn2O7", "space_group": "Fd-3m", "property": "surface energy and band edges", "of": {"face": "(3 3 1)", "terminations": ["O, with O at 0.11 Å, 2 La (out of La3SnO4) at 0.42 Å and O at 0.73 Å beneath it as cut", "LaSnO4 (out of La3SnO4), with 2 O at 0.59 Å beneath it as cut"]}, "method": {"name": "r²SCAN on a slab", "program": "dft"}, "notes": ["The cut isn't flat, but goes round some atoms.", "The cut breaks 9.6 La–O (2.32 to 2.63 Å) and 7.2 Sn–O (2.08 Å) bonds per nm², for the two new faces together.", "The slab's two sides differ, so its energy and stress are their means, and any pair of numbers is in the order of the terminations.", "The slab is bare and stoichiometric. A learned potential (PET-OMat) chose its cut.", "The values leave out spin–orbit coupling.", "The remaining notes are on the crystal's structure and ground state.", "The gap in r²SCAN is typically 20 to 30% too narrow, by our tests."], "caution": "Some of these results are doubtful; see the notes after them.", "values": {"mean_surface_energy_J_per_m2": null, "ionisation_energy_eV": null, "electron_affinity_eV": null}, "structure": {"origin_choice": 2, "cell": {"a": 10.728}, "sites": [["La", "16c", 0, 0, 0], ["Sn", "16d", 0.5, 0.5, 0.5], ["O", "8a", 0.125, 0.125, 0.125], ["O", "48f", 0.4201, 0.125, 0.125]], "relaxed_in": "r²SCAN", "starting_structure": "a calculated one from the Materials Project", "slab": {"atoms": 176, "thickness_A": 19.7, "surface_cell": {"a": 7.59, "b": 16.96, "gamma": 77.1}}}, "ground_state": {"method": "r²SCAN", "program": "dft", "energy_above_hull_meV_per_atom": 0, "magnetic_order": "none"}, "notes_on_the_results": {"notes": ["As cut, the slab has an electric field inside, from a polar cut or from charge that passes between its sides, and it wasn't relaxed. Another termination of this face needn't have one. Such a field tilts a slab's levels, and makes its energy depend on its thickness. So its figures are unreliable, and none is given as a value."], "on_the_method": {"known_error": "None applies, since it gives no value."}}, "run_times": {"this_property": ["The learned potential PET-OMat, first guess at the structure, which DFT may not use (22 atoms): 9 s on 4 vCPUs (AMD EPYC).", "The learned potential PET-OMat, screening and relaxations of candidate slabs, 5 runs: from 49 s (at most 128 atoms, 1 face) to 5.7 min (at most 128 atoms, 7 faces) on 16 vCPUs, summing to 13 min.", "r²SCAN single point, 16 runs: from 46 s (22 atoms, 704 k-points) to 39 min (176 atoms, 9 k-points, cell with vacuum) on 16 vCPUs, summing to 2.7 h.", "r²SCAN single point, 4 runs (22 atoms): from 14 s (36 k-points) to 26 s (90 k-points) on 4 vCPUs, summing to 78 s.", "r²SCAN single point, 6 runs (cell with vacuum): from 17 min (110 atoms, 32 k-points) to 2.8 h (176 atoms, 32 k-points) on 32 vCPUs (AMD EPYC), summing to 8.3 h.", "r²SCAN relaxation in a fixed cell, 5 runs (cell with vacuum): from 5.0 min (66 atoms, 6 k-points, 6 steps) to 82 min (110 atoms, 20 k-points, 9 steps) on 16 vCPUs (AMD EPYC), summing to 3.0 h.", "r²SCAN relaxation in a fixed cell (176 atoms, 15 k-points, cell with vacuum, 7 steps): 2.3 h on 32 vCPUs (AMD EPYC).", "r²SCAN single point with band energies (176 atoms, 32 k-points, bands at 15 k-points, cell with vacuum): 2.3 h on 32 vCPUs (AMD EPYC).", "r²SCAN single point with band energies, 2 runs (22 atoms, bands at 1 k-point): 5 s (3×3×3 k-mesh) and 6 s (16 k-points) on 4 vCPUs.", "HSE06 single point, 2 runs: 34 s (22 atoms, 16 k-points) and 2.3 h (66 atoms, 6 k-points, cell with vacuum) on 16 vCPUs (AMD EPYC).", "HSE06 single point, out of memory (110 atoms, 9 k-points, cell with vacuum): 70 s on 16 vCPUs (AMD EPYC).", "Together these used 547 vCPU-hours.", "These runs were for 6 cuts of its faces together."]}}